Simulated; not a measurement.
{"formula": "LiVP2Se6", "space_group": "C2", "property": "effective masses", "method": {"name": "r²SCAN+rVV10 without spin–orbit coupling or phonons, as the bare bands' conductivity masses, averaged over each edge's carriers at 300 K", "program": "The DFT code and BoltzTraP2 26.3.1", "known_error": "We have no test on magnets, whose masses depend strongly on the functional."}, "notes": ["The layers lie in the ab plane.", "A carrier's mass is the harmonic mean over directions.", "The distance to the next band is the least at one k-point, among the states within 0.1 eV of the edge.", "A density-of-states mass is that of one band with both spins which would hold as many carriers.", "The moments are held in their order, which a real crystal may have lost at 300 K. Another order, even of nearly the same energy, can halve or double a heavy mass.", "Coordinates of k are in the reciprocal axes of the conventional cell.", "The remaining notes are on the crystal's structure and ground state.", "r²SCAN+rVV10 can choose the wrong magnetic order, or give one to a crystal that really has none."], "caution": "Some of these results are doubtful; see the notes after them.", "values": {"electron_mass_mₑ": 2.9, "electron_masses_by_direction_mₑ": {"at 11° from c": 1.4, "along b": 3.9, "at 11° from the normal to the bc plane": 11}, "electron_mass_within_layers_mₑ": 4.2, "electron_density_of_states_mass_mₑ": 3.3, "effective_density_of_conduction_states_at_300_K_per_cm3": 1.5e+20, "conduction_bottom_at": "near k = (0.23, 0.96, 0.04)", "distance_to_the_next_conduction_band_of_its_spin_eV": 1.18, "distance_to_the_conduction_bottom_of_the_other_spin_eV": 0.99, "hole_mass_mₑ": 1.6, "hole_masses_by_direction_mₑ": {"along b": 1.2, "at 4° from c": 1.7, "at 4° from the normal to the bc plane": 2.0}, "hole_mass_within_layers_mₑ": 1.5, "hole_density_of_states_mass_mₑ": 1.3, "effective_density_of_valence_states_at_300_K_per_cm3": 3.9e+19, "valence_top_at": "near k = (0.31, 1, −0.17)", "distance_to_the_next_valence_band_of_its_spin_eV": 0.43, "distance_to_the_valence_top_of_the_other_spin_eV": 0.72}, "structure": {"cell": {"a": 6.283, "b": 10.897, "c": 6.953, "beta": 107.03}, "sites": [["Li", "2a", 0, 0, 0], ["V", "2a", 0, 0.3349, 0], ["P", "4c", 0.0537, 0.6666, 0.165], ["Se", "4c", 0.2363, 0.493, 0.2502], ["Se", "4c", 0.2368, 0.3318, 0.7524], ["Se", "4c", 0.2418, 0.1757, 0.2476]], "relaxed_in": "r²SCAN+rVV10", "starting_structure": "a calculated one, made by putting other elements into a structure from the Materials Project or the Crystallography Open Database and relaxing it with the learned potential PET-OMat"}, "ground_state": {"method": "r²SCAN+rVV10", "program": "dft", "energy_above_hull_meV_per_atom": 0, "magnetic_order": "ferromagnetic", "kind_of_order_is_decided_in_this_method": false}, "notes_on_the_results": {"notes": ["The gap of these bands, 0.25 eV, is well under HSE06's, 1.50, but HSE06 can overstate the gaps of such compounds, so either may be the nearer.", "The real crystal may be a metal, without these band edges.", "The remaining notes are on the crystal's structure and ground state.", "The magnetic order is undecided, since the lowest states are too close to rank with confidence.", "The gap depends on the order: in r²SCAN+rVV10 and on the same k-points, another state, with opposed spins and no net moment, has a gap that is 0.18 eV wider.", "Calculated moments can open a gap as narrow as this crystal's in one that is really a metal, as r²SCAN's do in TaSe₂, though a real gap may also be wider."]}, "run_times": {"this_property": ["r²SCAN+rVV10 single point with band energies, 6 runs (10 atoms, 192 k-points, spin-polarised): from 17 s (bands at 1 k-point) to 74 s (bands at 285 k-points) on 16 vCPUs, summing to 5.1 min.", "BoltzTraP2, band interpolation and Boltzmann transport (10 atoms, 3 bands, 592 irreducible k-points): 6 s on 4 vCPUs (AMD EPYC).", "Together these used 83 vCPU-minutes."]}}